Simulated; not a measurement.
{"formula": "NaCaCeBr6", "space_group": "P-31c", "property": "orbital make-up of the electronic states", "method": {"name": "r²SCAN+U (U = 1 eV on Ce), with Löwdin's projections of the states", "program": "dft", "known_error": "We haven't tested it with a U on an f shell, and without a U another choice of orbitals often changes a share by 10 to 60% of itself, and typically moves a centre by 0.1 eV, or by 0.3 for an early metal's d and 0.7 for a metal's p."}, "notes": ["The DFT code projects the states on free atoms' orbitals, made orthogonal by Löwdin's method, and our own script averages over energy, so counts and shares are approximate.", "A shell's centre is the mean energy of the middle 80% of its filled states, over all its element's atoms, and its marks are the means around their 10% and 90% points. Its count includes its share of the bonds, so a formally empty shell has one too.", "Energies are from the valence-band top, and states are counted down to −12 eV, or −17 for Ce 5d and Br 4p. A shell may have gaps between its marks, so its centre is a mean and needn't be a level. Weight in a distant band can pull a mark far out, and the centre too.", "The U lowers the filled states of the shell that it acts on and raises the empty ones, so these figures depend on its size.", "The shares of the highest filled and the lowest empty state are means over any states that are degenerate with them. Those within 0.3 eV can differ, since a flatter band nearby can outweigh that state.", "The rest of the states lies in shells that aren't named, such as most elements' outer s, or in no orbital, as between the atoms. Most metals' empty p shells aren't projected on, so their neighbours' counts and shares take in part of that weight.", "The empty d shell of Ca is projected on for the shares, and not for the counts.", "The d shells of Ca and Ce are wide enough to take in part of the neighbours' states, so their weight in the filled states can be too high.", "These states are calculated without spin–orbit coupling, which would split Br 4p and Ce 4f.", "The remaining notes are on the crystal's structure and ground state.", "In our tests on UO₂, CeO₂ and CeF₃, the gap in r²SCAN+U was about 1 to 3 eV too narrow (against the measured gaps in Chen and Kaltsoyannis, J. Phys. Chem. C 126, 11426, 2022; Lukens et al., Chemical Science, 2023; and Itoh et al., Journal of Luminescence, 2009).", "r²SCAN+U can choose the wrong magnetic order, or give one to a crystal that really has none."], "caution": "The crystal's structure or ground state is in some doubt; see the notes after the results.", "structure": {"cell": {"a": 7.397, "c": 13.057}, "sites": [["Na", "2b", 0, 0, 0], ["Ca", "2c", "1/3", "2/3", 0.25], ["Ce", "2d", "2/3", "1/3", 0.25], ["Br", "12i", 0.003, 0.3474, 0.1261]], "relaxed_in": "r²SCAN+U (U = 1 eV on Ce)", "starting_structure": "a calculated one from the Alexandria database"}, "values": {"filled_shells": {"Ce 5d": {"electrons_per_atom": 1.6, "centre_eV": null, "lower_mark_eV": null, "upper_mark_eV": -2.1}, "Ce 4f": {"electrons_per_atom": 1.2, "centre_eV": -0.13, "lower_mark_eV": -1.8, "upper_mark_eV": 0.0}, "Br 4p": {"electrons_per_atom": 5.5, "centre_eV": -2.32, "lower_mark_eV": -3.2, "upper_mark_eV": -1.5}}, "shares_within_0.3_eV_of_the_valence_band_top_percent": {"Ce 4f": 100}, "shares_within_0.3_eV_of_the_conduction_band_bottom_percent": {"Ce 4f": 96, "Br 4p": 3, "the rest": 1}, "shares_of_the_highest_filled_state_percent": {"Ce 4f": 100}, "shares_of_the_lowest_empty_state_percent": {"Ce 4f": 96, "Br 4p": 3, "Ca 3d": 1, "the rest": 1}, "other_spins_edge_below_the_valence_band_top_eV": 1.23, "other_spins_edge_above_the_conduction_band_bottom_eV": 0.83, "top_and_bottom_have_opposite_spins": false}, "ground_state": {"method": "r²SCAN+U", "program": "dft", "energy_above_hull_meV_per_atom": 19, "magnetic_order": "ferromagnetic", "kind_of_order_is_decided_in_this_method": false}, "notes_on_the_results": {"notes": ["Part of Ce 5d lies far down, among the s bands, which pull its lower mark down to −14.0 eV, and can pull its centre too, which comes out at −3.89 eV, so neither is given as a value.", "The remaining notes are on the crystal's structure and ground state.", "The magnetic order is undecided, since the lowest states are too close to rank with confidence. The spins lie 7.4 Å or more apart and hardly couple, so they would be paramagnetic at all but the lowest temperatures.", "The electrons with a U may settle in several states, and this is the lowest that a search found in this cell."]}, "run_times": {"this_property": ["r²SCAN+U single point with density of states, 2 runs (18 atoms, 48 k-points, 405-point k-mesh for the density of states, spin-polarised): 56 s to 1.8 min each on 16 vCPUs (Intel Xeon).", "Of these, the runs added for the analysis of the shells (methods run: r²SCAN+U) used 15 vCPU-minutes.", "Of these, the runs added for the analysis of the band edges (methods run: r²SCAN+U) used 29 vCPU-minutes.", "A calculation may also rest on runs that weren't added for it."]}}